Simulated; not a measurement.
{"formula": "SrCa2N2", "space_group": "P-3m1", "property": "relaxed structure and formation energy", "method": {"name": "r²SCAN", "program": "dft", "known_error": "On compounds other than oxides and halides in our tests, it missed measured formation enthalpies by 0.06 eV per atom and volumes by 1.6% on average. Its competing phases and elements may have used any of our builds. Put on one zero, their energies agreed within 0.13 meV per atom in nine of ten, but about one magnetic run in fifty ended in another state."}, "notes": ["A learned potential took the relaxation's first steps, and DFT finished it. No distortion of lower symmetry was looked for, except any that an order of spins or orbitals brings, so the crystal may be unstable against one.", "The hull is built from a list of measured and predicted phases of these elements, in the same method. Most of those were relaxed by a learned potential and then loosely by DFT, which in a few left the potential's cell as it was.", "The formation energy is relative to fcc Sr (ferromagnetic in r²SCAN, unlike the real metal; the moments lower that metal by about 8 meV per Sr atom), fcc Ca and N₂ molecules.", "The gap in r²SCAN is typically 20 to 30% too narrow, by our tests."], "values": {"formation_energy_eV_per_atom": -0.825, "energy_above_hull_meV_per_atom": 37, "cohesive_energy_eV_per_atom": 3.93, "band_gap_eV": 2.12, "gap_is_direct": false, "least_direct_gap_eV": 2.23, "density_g_per_cm3": 3.52, "volume_Å3_per_atom": 18.45, "magnetic_order": "none", "dimensions_of_bonding": 3, "is_polar": false, "nearest_neighbours_Å": {"Ca–N": 2.38, "Sr–N": 2.87}, "neighbours": {"Sr": "6 N at 2.87 Å [SrN₆ octahedron]", "Ca": "4 N (3 at 2.38 and 1 at 2.65 Å) [CaN₄ tetrahedron, uneven bonds, angles 106 to 113°]", "N": "4 Ca (3 at 2.38 and 1 at 2.65 Å) and 3 Sr at 2.87 Å"}, "shortest_distances_of_other_pairs_Å": {"Ca–Ca": 3.05, "Sr–Ca": 3.3, "Sr–Sr": 3.97}, "lowest_mixture_of_other_formulas": [{"formula": "Ca3N2", "space_group": "Ia-3", "share_of_atoms": 0.667, "formation_energy_eV_per_atom": -0.953, "structure_is_from": "the Materials Project"}, {"formula": "Sr2N", "space_group": "R-3m", "share_of_atoms": 0.2, "formation_energy_eV_per_atom": -0.683, "structure_is_from": "the Materials Project"}, {"formula": "SrN", "space_group": "C2/m", "share_of_atoms": 0.133, "formation_energy_eV_per_atom": -0.679, "structure_is_from": "the Materials Project"}], "energy_above_that_mixture_meV_per_atom": 37}, "structure": {"cell": {"a": 3.973, "c": 6.75}, "sites": [["Sr", "1a", 0, 0, 0], ["Ca", "2d", "1/3", "2/3", 0.3515], ["N", "2d", "1/3", "2/3", 0.7442]], "relaxed_in": "r²SCAN", "before_relaxation": {"source": "a calculated one from the Alexandria database", "space_group": "P-3m1", "cell": {"a": 3.978, "c": 6.915}, "sites": [["Sr", "1a", 0, 0, 0], ["Ca", "2d", "1/3", "2/3", 0.3502], ["N", "2d", "1/3", "2/3", 0.746]]}}, "notes_on_the_results": {"notes": ["Through its 6 N, Sr shares edges with 6 Sr and 6 Ca, and corners with 12 Ca. Through its 4 N, Ca shares edges with 3 Sr and 3 Ca, and corners with 6 Sr and 6 Ca (Ca–N–Ca 113°).", "Learned potentials relaxed some other structures of this formula and put them higher, and DFT didn't calculate them. The nearest is in space group Pmmn, and is estimated to lie about 185 meV per atom higher.", "The relaxed crystal is itself among the listed phases, one built by analogy with a form of SrMg₂N₂.", "No moments survive from a start with parallel spins.", "The band gap is indirect, from M to Γ. The least direct gap lies at M."]}, "run_times": {"relaxation_and_ground_state": ["The learned potential PET-MAD, first guess at the structure, which DFT may not use (5 atoms): 13 s on 4 vCPUs (AMD EPYC).", "r²SCAN single point, 2 runs (5 atoms): 7 s (144 k-points, spin-polarised) and 7 s (450 k-points) on 4 vCPUs (AMD EPYC).", "r²SCAN relaxation (5 atoms, 144 k-points, 5 steps): 9 s on 4 vCPUs (AMD EPYC).", "r²SCAN single point with band energies, 2 runs (5 atoms, 144 k-points): 6 s (bands at 9 k-points) and 7 s (bands at 77 k-points) on 4 vCPUs (AMD EPYC).", "Together these used 3.3 vCPU-minutes."]}}